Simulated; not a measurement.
{"formula": "W2O2Te3Se4Cl8", "space_group": "Cc", "property": "magnetic ground state among collinear orders", "method": {"name": "r²SCAN+U+rVV10 (U = 3 eV on W)", "program": "dft", "known_error": "On oxides and halides with a U in our tests, it told rightly whether a magnet has a net moment or is an antiferromagnet in 158 of 184, missed measured ordered moments by 0.3 μB on average, and gave an order to 10 of 11 that really have none. Its competing phases and elements may have used any of our builds. Put on one zero, their energies agreed within 0.13 meV per atom in nine of ten, but about one magnetic run in fifty ended in another state."}, "notes": ["The moments are spins alone, and a site's is that within a sphere whose radius is about 0.4 of its atom's shortest bond. That holds only a third to three quarters of a 4d or 5d ion's spin.", "A label such as W1 counts that element's sites, in the structure's order.", "The values with spin–orbit coupling rest on a further run, with no atom moved and the spins started along c. All the others leave it out.", "The magnetic orders were compared without spin–orbit coupling, which is strong on W, and can change which is lowest.", "A U can give moments to a compound with one d electron that really has none, as it does the metal SrVO₃, and VO₂, whose ions really pair."], "caution": "Some of these results are doubtful; see the notes after them.", "values": {"magnetic_order": "ferromagnetic", "kind_of_order_is_decided_in_this_method": false, "net_moment_μB_per_formula_unit": 2.0, "magnetisation_T": 0.048, "site_moments_μB": {"W1": 0.34, "W2": 0.34, "O1": -0.06, "O2": -0.06}, "with_spin_orbit": {"sizes_of_spin_moments_μB": {"W": 0.33}, "net_spin_moment_μB_per_formula_unit": 1.96}, "without_it_on_the_same_k_points": {"sizes_of_spin_moments_μB": {"W": 0.34}, "net_spin_moment_μB_per_formula_unit": 2.0}, "list_of_orders": [{"order": "spins opposed in none of the W1–W2 pairs at 3.87 Å and half of the W1–W1 pairs at 8.06 Å", "energy_meV_per_magnetic_atom": -0.9}, {"order": "spins opposed in half of the W1–W2 pairs at 3.87 Å and all of the W1–W1 pairs at 8.06 Å", "energy_meV_per_magnetic_atom": -0.5}, {"order": "spins opposed in none of the W1–W2 pairs at 3.87 Å and all of the W1–W1 pairs at 8.06 Å", "energy_meV_per_magnetic_atom": -0.3}, {"order": "parallel spins", "energy_meV_per_magnetic_atom": 0}, {"order": "spins opposed in all of the W1–W2 pairs at 3.87 Å and all of the W1–W1 pairs at 8.06 Å", "energy_meV_per_magnetic_atom": 0.4}]}, "structure": {"cell": {"a": 12.016, "b": 10.734, "c": 15.437, "beta": 100.83}, "sites": [["W", "4a", 0, 0.0139, 0], ["W", "4a", 0.01, 0.0161, 0.7512], ["O", "4a", 0.0048, 0.0017, 0.1136], ["O", "4a", 0.0062, 0.026, 0.8638], ["Te", "4a", 0.0067, 0.4106, 0.86], ["Te", "4a", 0.061, 0.3582, 0.1643], ["Te", "4a", 0.4472, 0.1402, 0.0549], ["Se", "4a", 0.1411, 0.4582, 0.5839], ["Se", "4a", 0.1447, 0.4343, 0.3232], ["Se", "4a", 0.3647, 0.0609, 0.8964], ["Se", "4a", 0.3678, 0.0416, 0.6369], ["Cl", "4a", 0.1114, 0.1682, 0.4913], ["Cl", "4a", 0.1249, 0.1912, 0.7408], ["Cl", "4a", 0.1632, 0.1475, 0.0171], ["Cl", "4a", 0.173, 0.1084, 0.2623], ["Cl", "4a", 0.3369, 0.3921, 0.9554], ["Cl", "4a", 0.348, 0.3547, 0.2006], ["Cl", "4a", 0.3844, 0.3075, 0.4746], ["Cl", "4a", 0.397, 0.3318, 0.7272]], "relaxed_in": "r²SCAN+U+rVV10 (U = 3 eV on W)", "starting_structure": "a measured one from the Crystallography Open Database"}, "ground_state": {"method": "r²SCAN+U+rVV10", "program": "dft", "energy_above_hull_meV_per_atom": 0}, "notes_on_the_results": {"notes": ["By their coarse meshes of k-points, the list's energies can be several meV off.", "The magnetic order is undecided, since the lowest states are too close to rank with confidence. One of them has opposed spins and no net moment, and the values are for another. The pairs that O bridges at over 140° are W–O–W at 3.87 Å (173 to 179°).", "No state is clearly lower than this one, of those found from 11 collinear starts. The list's distances and energies, per W, are from rougher runs with fewer k-points, on the structure relaxed from parallel spins. With the full k-points, and relaxed only where that promised a gain, the best other state lies 0.6 meV per W lower. That is so slight that parallel spins are shown by convention. The gap depends on the order: in r²SCAN+U+rVV10 and on the same k-points, another state, with opposed spins and no net moment, has a gap that is 0.07 eV wider. In the rougher runs, an opposed order at +0.4 meV per W has a gap in r²SCAN+U+rVV10 that is 0.26 eV wider than parallel spins'. The list leaves out further states, from +0.1 up.", "The electrons with a U may settle in several states, and this is the lowest that a search found in this cell.", "The ground state's band edges weren't searched for again with spin–orbit coupling, so its gap with that may be too wide.", "The gap in r²SCAN+U+rVV10 may be too narrow, but a U on Mo or W can also open a gap in a crystal that is really a metal."]}}